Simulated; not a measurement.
{"series": "CH3C(CH3)NCCH3*, on the clean faces of conductors", "what_changes": "the face", "about": "These values are gathered from the members' own records, and the series may have further members that aren't given here. A pair of members is compared in the methods that have both. The methods disagree on it if two put it in opposite orders, each by more than any stated margin, and it's otherwise too close to tell if one is within that margin. Signs are counted likewise. A percentage is null where the mean size is within the margin. Agreement between methods doesn't show that they're right.", "quantities": [{"quantity": "the energy of 5 CH4(g) + NH3(g) → CH3C(CH3)NCCH3* + 7 H2(g), in eV", "methods_and_checks": ["Plane-wave PAW DFT. rev-vdW-DF2 made the structures and vibrations, from starts that learned potentials proposed, and r²SCAN+rVV10, optB88-vdW and RPBE are single points on those structures. optB88-vdW is close kin to rev-vdW-DF2, so their agreement shows little, and RPBE has no dispersion, so it binds large fragments too weakly. A star marks what is adsorbed. Each fragment is alone in its cell on a clean face, where a film that grows is crowded and rough. Energies are electronic, with no zero-point energy unless they say so. Against 9 binding energies of H, O and small molecules on Ru, Rh and Ir, derived from measurements, the mean absolute error was 0.33 eV (29% of the mean size) in rev-vdW-DF2, 0.49 (43%) in r²SCAN+rVV10, 0.33 (29%) in optB88-vdW and 0.29 (25%) in RPBE. In rev-vdW-DF2, all of them were too strong. RPBE's error is mostly that of NH₃ and two alkanes, which it binds too weakly or not at all. In rev-vdW-DF2, 7 differences between them of over 0.2 eV (0.61 on average) were 25% off, and 100% had the right sign. So rev-vdW-DF2 missed our pass mark (0.2 eV and 25%, with differences under 50% off and 85% right in sign). Trends between faces are barely tested. No measured case had a halogen, a precursor or a large ligand, or was on Mo or a compound."], "members": [{"member": "CoSi₂(111)", "rev-vdW-DF2": 4.17, "r²SCAN+rVV10": 4.67, "optB88-vdW": 4.12, "RPBE": 6.09}, {"member": "NiAl(100)", "rev-vdW-DF2": 3.34, "r²SCAN+rVV10": 4.02, "optB88-vdW": 3.17, "RPBE": 5.34}, {"member": "Ni₂Al₃(10-11)", "rev-vdW-DF2": 3.56, "r²SCAN+rVV10": 4.2, "optB88-vdW": 3.39, "RPBE": 5.36}, {"member": "θ-CuAl₂(001)", "rev-vdW-DF2": 3.74, "r²SCAN+rVV10": 4.25, "optB88-vdW": 3.58, "RPBE": 5.44}, {"member": "θ-CuAl₂(101)", "rev-vdW-DF2": 4.56, "r²SCAN+rVV10": 5.16, "optB88-vdW": 4.42, "RPBE": 6.33}], "agreement": {"margin": 0.05, "all methods but RPBE": {"on_each_member's_sign": {"agree": 5, "disagree": 0}, "on_each_pair's_order": {"agree": 9, "disagree": 0, "too_close_to_tell": 1}}, "all methods": {"on_each_member's_sign": {"agree": 5, "disagree": 0}, "on_each_pair's_order": {"agree": 8, "disagree": 0, "too_close_to_tell": 2}}, "r²SCAN+rVV10 against rev-vdW-DF2": {"on_each_member's_sign": {"agree": 5, "disagree": 0}, "on_each_pair's_order": {"agree": 9, "disagree": 0, "too_close_to_tell": 1}, "mean_difference": 0.586, "mean_absolute_difference_as_percent_of_the_mean_size": 15.1, "mean_absolute_difference_in_changes_between_members_as_percent_of_their_mean_size": 16.1}, "optB88-vdW against rev-vdW-DF2": {"on_each_member's_sign": {"agree": 5, "disagree": 0}, "on_each_pair's_order": {"agree": 10, "disagree": 0}, "mean_difference": -0.138, "mean_absolute_difference_as_percent_of_the_mean_size": 3.6, "mean_absolute_difference_in_changes_between_members_as_percent_of_their_mean_size": 8.9}, "RPBE against rev-vdW-DF2": {"on_each_member's_sign": {"agree": 5, "disagree": 0}, "on_each_pair's_order": {"agree": 9, "disagree": 0, "too_close_to_tell": 1}, "mean_difference": 1.84, "mean_absolute_difference_as_percent_of_the_mean_size": 47.4, "mean_absolute_difference_in_changes_between_members_as_percent_of_their_mean_size": 24.6}}}]}